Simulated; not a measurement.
{"formula": "C11H12N2S", "space_group": "P-1", "property": "relaxed structure and formation energy", "method": {"name": "r²SCAN+rVV10", "program": "dft", "known_error": "On molecular and organic crystals with hydrogen in our tests, none with a Hubbard U, it put 14 formation energies 0.1 eV per atom below their measured enthalpies, and made volumes 5% too small, on average. Its competing phases and elements may have used any of our builds. Put on one zero, their energies agreed within 0.13 meV per atom in nine of ten, but about one magnetic run in fifty ended in another state."}, "notes": ["The hull is built from a list of measured and predicted phases of these elements, in the same method. Most of those were relaxed by a learned potential and then loosely by DFT, which in a few left the potential's cell as it was.", "The formation energy leaves out zero-point energy, which matters with so much hydrogen.", "The cohesive energy is relative to free atoms, and not to free molecules.", "An organic compound can lie far above the hull and still keep, since its bonds change only over high barriers.", "The groups are judged by their atoms' distances, and leave out bonds to metals.", "A label such as C1 counts that element's sites, in the structure's order.", "The formation energy is relative to graphite, H₂ molecules, N₂ molecules and orthorhombic S₈.", "Our list of phases has no other structure of this formula, so none was compared.", "In a crystal of molecules, the gap in r²SCAN+rVV10 was typically 35 to 45% narrower than by G₀W₀ in our tests."], "structure": {"cell": {"a": 6.514, "b": 8.262, "c": 9.303, "alpha": 89.72, "beta": 72.7, "gamma": 80.51}, "sites": [["C", "2i", 0.0418, 0.3295, 0.2924], ["C", "2i", 0.0685, 0.3515, 0.1394], ["C", "2i", 0.0828, 0.0631, 0.7958], ["C", "2i", 0.0756, 0.706, 0.4713], ["C", "2i", 0.1265, 0.9271, 0.2469], ["C", "2i", 0.2266, 0.3025, 0.3449], ["C", "2i", 0.2732, 0.2571, 0.6029], ["C", "2i", 0.2829, 0.0866, 0.667], ["C", "2i", 0.2793, 0.344, 0.0441], ["C", "2i", 0.4383, 0.2972, 0.2506], ["C", "2i", 0.4605, 0.3179, 0.0989], ["H", "2i", 0.057, 0.1532, 0.8882], ["H", "2i", 0.0714, 0.6265, 0.903], ["H", "2i", 0.1048, 1.0098, 0.3434], ["H", "2i", 0.1153, 0.9416, 0.8401], ["H", "2i", 0.2032, 0.3525, 0.6934], ["H", "2i", 0.2565, 0.9617, 0.1531], ["H", "2i", 0.3122, -0.0063, 0.5761], ["H", "2i", 0.3064, 0.3607, 0.9245], ["H", "2i", 0.4253, 0.0648, 0.7083], ["H", "2i", 0.3786, 0.6817, 0.9794], ["H", "2i", 0.4365, 0.2791, 0.5424], ["H", "2i", 0.4226, 0.7184, 0.7062], ["N", "2i", 0.1462, 0.2819, 0.4972], ["N", "2i", 0.1448, 0.6773, 0.5904], ["S", "2i", 0.2448, 0.723, 0.2898]], "relaxed_in": "r²SCAN+rVV10", "before_relaxation": {"source": "a measured one from the Crystallography Open Database", "space_group": "P-1", "cell": {"a": 6.616, "b": 8.507, "c": 9.468, "alpha": 88.57, "beta": 72.53, "gamma": 80.89}, "sites": [["C", "2i", 0.0423, 0.3259, 0.2965], ["C", "2i", 0.069, 0.3483, 0.1447], ["C", "2i", 0.0755, 0.0699, 0.7943], ["C", "2i", 0.0749, 0.707, 0.4714], ["C", "2i", 0.1283, 0.9216, 0.2475], ["C", "2i", 0.2211, 0.3028, 0.3477], ["C", "2i", 0.2667, 0.2599, 0.6034], ["C", "2i", 0.2737, 0.0946, 0.6694], ["C", "2i", 0.2748, 0.3432, 0.0531], ["C", "2i", 0.4305, 0.2995, 0.2555], ["C", "2i", 0.4512, 0.3202, 0.1065], ["H", "2i", 0.0092, 0.1514, 0.8882], ["H", "2i", 0.0488, 0.6331, 0.8955], ["H", "2i", 0.1055, 0.9941, 0.3423], ["H", "2i", 0.1121, 0.9664, 0.8287], ["H", "2i", 0.205, 0.3354, 0.6844], ["H", "2i", 0.2448, 0.9474, 0.1625], ["H", "2i", 0.2974, 0.0209, 0.5893], ["H", "2i", 0.3015, 0.3543, 0.9483], ["H", "2i", 0.4, 0.077, 0.7045], ["H", "2i", 0.4058, 0.6805, 0.9599], ["H", "2i", 0.413, 0.2754, 0.5543], ["H", "2i", 0.4506, 0.7159, 0.7033], ["N", "2i", 0.1417, 0.2831, 0.4984], ["N", "2i", 0.1439, 0.6811, 0.5887], ["S", "2i", 0.2426, 0.7241, 0.2921]]}}, "values": {"formation_energy_eV_per_atom": -0.047, "energy_above_hull_meV_per_atom": 162, "cohesive_energy_eV_per_atom": 4.87, "band_gap_eV": 3.6, "gap_is_direct": false, "least_direct_gap_eV": 3.64, "density_g_per_cm3": 1.44, "volume_Å3_per_atom": 9.06, "magnetic_order": "none", "covalent_groups_of_non_metals_per_formula_unit": {"C11H12N2S": 1}, "dimensions_of_bonding": 0, "is_polar": false, "nearest_neighbours_Å": {"C–H": 1.08, "C–N": 1.32, "C–S": 1.74}, "neighbours": {"C1 and C6": "1 N at 1.38 Å and 2 C at 1.39 to 1.41 Å", "C2, C9, C10 and C11": "1 H at 1.08 to 1.09 Å and 2 C at 1.39 to 1.40 Å (C–C–C 116 to 122°)", "C3 and C8": "2 H at 1.09 to 1.10 Å (107° apart) and 2 C at 1.52 to 1.53 Å (C–C–C 115°)", "C4": "2 N at 1.32 and 1.37 Å (113° apart) and 1 S at 1.74 Å", "C5": "2 H at 1.09 Å (107° apart), 1 C at 1.52 Å and 1 S at 1.83 Å (C–C–S 116°)", "C7": "2 H at 1.09 Å (107° apart), 1 N at 1.46 Å and 1 C at 1.53 Å (N–C–C 114°)", "H1, H2, H3, H4, H5, H6, H7, H8, H9, H10, H11 and H12": "1 C at 1.08 to 1.10 Å", "N1": "3 C (1 at 1.37, 1 at 1.38 and 1 at 1.46 Å)", "N2": "2 C at 1.32 and 1.38 Å (105° apart)", "S": "2 C at 1.74 and 1.83 Å (101° apart)"}, "lowest_mixture_of_other_formulas": [{"formula": "(NH4)2S", "space_group": "Fm-3m", "share_of_atoms": 0.423, "formation_energy_eV_per_atom": -0.377, "structure_is_from": "OQMD"}, {"formula": "C", "share_of_atoms": 0.385}, {"formula": "CH4", "space_group": "I-43m", "share_of_atoms": 0.192, "formation_energy_eV_per_atom": -0.258, "structure_is_from": "the Materials Project"}], "energy_above_that_mixture_meV_per_atom": 162}, "measured": ["Measured at 298 K: a = 6.616 Å, b = 8.507 Å, c = 9.468 Å, α = 88.57°, β = 72.53° and γ = 80.89° (Moussaif et al., Acta Crystallographica E, 2001; COD 2200195). The relaxed volume is 6.1% smaller. In the measured cell, the relaxed fractional coordinates put every atom but H within 0.09 Å of its measured place, and every H within 0.32 Å. A measured place of H is often rough, above all where it was found with X-rays, which hardly see H and put it too near the atom that it is bonded to."], "notes_on_the_results": {"notes": ["DFT reaches this structure both by itself and after a learned potential has taken the relaxation's first steps. No distortion of lower symmetry was looked for, except any that an order of spins or orbitals brings, so the crystal may be unstable against one.", "Its volume ends 6% smaller than in the measured structure from which it began. The calculation leaves out thermal and zero-point expansion.", "The strongest bonds, judged by their lengths, form separate C₁₁H₁₂N₂S groups, and the shortest contact between those is H–H at 2.42 Å. Between atoms other than H it is C–C at 3.29 Å.", "No moments survive from a start with parallel spins.", "The band gap is indirect, from the zone-boundary point k = (0.5, 0, 0) to a point near k = (0.28, 0.46, −0.06). The least direct gap lies at a point near k = (0.33, 0.33, 0). Here k is in the reciprocal axes of the conventional cell."]}, "run_times": {"relaxation_and_ground_state": ["The learned potential PET-MAD, first guess at the structure, which DFT may not use (52 atoms): 37 s on 4 vCPUs (AMD EPYC).", "r²SCAN+rVV10 single point, 2 runs (52 atoms, 24 k-points, spin-polarised): 10 to 12 s each on 16 vCPUs (AMD EPYC).", "r²SCAN+rVV10 relaxation, 5 runs (52 atoms): from 10 s (24 k-points, 2 steps) to 25 s (24 k-points, 13 steps) on 16 vCPUs (AMD EPYC), summing to 87 s.", "r²SCAN+rVV10 single point with band energies, 3 runs (52 atoms, 24 k-points): from 10 s (bands at 15 k-points) to 19 s (bands at 92 k-points) on 16 vCPUs (AMD EPYC), summing to 45 s.", "Together these used 44 vCPU-minutes."]}}